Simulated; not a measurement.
{"formula": "Ag2CdGeTe2Se2", "space_group": "C2", "property": "Seebeck coefficient against doping and temperature", "of": {"carriers": "electrons"}, "method": {"name": "Boltzmann equation at a constant relaxation time, on HSE06's bands with spin–orbit coupling, as our own script fitted them to its levels and r²SCAN's", "program": "The DFT code and BoltzTraP2 26.3.1", "known_error": "In our tests on 16 doped crystals with gaps under 1 eV in r²SCAN, it missed 66 measured coefficients by 20 μV/K in the median, and nine in ten by under 70."}, "notes": ["BoltzTraP2 interpolated the bands from 259 k-points that symmetry leaves distinct, and misses further points near the edges by about 2 meV.", "Each mass is that of one parabolic band with as many electrons and the same conductivity or Seebeck coefficient. Those are of the electrons alone, and count the undoped crystal's own among them.", "The values without an axis are for grains of all orientations side by side. In so low a symmetry the axes are the conductivity's principal ones, which are found anew at each doping and temperature.", "While one sign of carrier conducts, the coefficient depends on how the relaxation time changes with energy, and not on its length. The second set of values has scattering in proportion to the density of states, which in doped crystals missed measurements by more, nearly always falling short, and sometimes had the wrong sign.", "Doping only moves the Fermi level in the static crystal's bands, which is crude at 10²¹ per cm³. Phonon drag and polarons are left out, and whether the crystal can be so doped or so heated isn't calculated.", "The remaining notes are on the crystal's structure and ground state.", "The ground state's two gaps alone don't show whether spin–orbit coupling has inverted the bands.", "r²SCAN+rVV10 puts Cu's and Ag's filled d levels too high, so such a compound's gap is typically 0.6 to 1.1 eV too narrow, and can close.", "With spin–orbit coupling a gap in r²SCAN+rVV10 is usually too narrow, unless the bands are inverted, so it needn't be nearer the real one than the gap without."], "caution": "Some of these results are doubtful; see the notes after them.", "values": {"net_doping_per_cm3": [1e+18, 1e+19, 1e+20, 1e+21], "seebeck_coefficient_microvolt_per_K": {"300 K": [-208, -69, -43, null], "600 K": [-300, -132, -79, null], "900 K": [-342, -196, -116, null]}, "seebeck_coefficient_with_scattering_by_density_of_states_microvolt_per_K": {"300 K": [-159, -31, 46, null], "600 K": [-237, -70, 39, null], "900 K": [-282, -110, 21, null]}, "seebeck_coefficient_by_axis_microvolt_per_K": {"best conducting": {"300 K": [-203, -68, -44, null], "600 K": [-296, -130, -82, null], "900 K": [-340, -196, -122, null]}, "second": {"300 K": [-211, -70, -44, null], "600 K": [-301, -132, -83, null], "900 K": [-340, -195, -122, null]}, "third": {"300 K": [-210, -71, -40, null], "600 K": [-303, -134, -72, null], "900 K": [-348, -198, -102, null]}}, "conductivity_over_relaxation_time_1e18_per_ohm_m_s": {"300 K": [0.24, 2.1, 11, null], "600 K": [0.21, 1.9, 11, null], "900 K": [0.2, 1.6, 9.8, null]}, "conductivity_over_relaxation_time_by_axis_1e18_per_ohm_m_s": {"best conducting": {"300 K": [0.26, 2.1, 12, null], "600 K": [0.22, 1.9, 11, null], "900 K": [0.21, 1.7, 10, null]}, "second": {"300 K": [0.24, 2.1, 11, null], "600 K": [0.22, 1.9, 11, null], "900 K": [0.2, 1.6, 10, null]}, "third": {"300 K": [0.22, 2.0, 11, null], "600 K": [0.2, 1.8, 10, null], "900 K": [0.2, 1.6, 9.0, null]}}, "undoped_seebeck_coefficient_microvolt_per_K": {"600 K": -391, "900 K": -262}, "undoped_seebeck_coefficient_with_scattering_by_density_of_states_microvolt_per_K": {"600 K": -568, "900 K": -373}, "undoped_seebeck_coefficient_by_axis_microvolt_per_K": {"best conducting": {"600 K": -391, "900 K": -254}, "second": {"600 K": -356, "900 K": -248}, "third": {"600 K": -431, "900 K": -284}}, "undoped_conductivity_over_relaxation_time_1e18_per_ohm_m_s": {"600 K": 0.0045, "900 K": 0.074}, "undoped_conductivity_over_relaxation_time_by_axis_1e18_per_ohm_m_s": {"best conducting": {"600 K": 0.0047, "900 K": 0.077}, "second": {"600 K": 0.0046, "900 K": 0.075}, "third": {"600 K": 0.0041, "900 K": 0.071}}, "undoped_carriers_of_each_sign_per_cm3": {"600 K": 1.7e+16, "900 K": 3.4e+17}, "fermi_level_above_the_conduction_band_bottom_eV": {"300 K": [0.01, 0.14, 0.44, null], "600 K": [-0.05, 0.12, 0.41, null], "900 K": [-0.13, 0.07, 0.36, null]}, "conductivity_mass_in_electron_masses": {"300 K": [0.12, 0.14, 0.25, null], "600 K": [0.13, 0.15, 0.26, null], "900 K": [0.16, 0.17, 0.29, null]}, "seebeck_mass_in_electron_masses": {"300 K": [0.1, 0.11, 0.31, null], "600 K": [0.11, 0.12, 0.3, null], "900 K": [0.13, 0.14, 0.31, null]}, "highest_power_factor_over_relaxation_time_1e10_W_per_m_K2_s": {"300 K": 3.0, "600 K": 9.7, "900 K": 19}, "doping_at_that_power_factor_per_cm3": {"300 K": 2e+20, "600 K": 2e+20, "900 K": 3e+20}, "seebeck_coefficient_at_that_power_factor_microvolt_per_K": {"300 K": -43, "600 K": -74, "900 K": -98}, "with_a_coefficient_of_at_least_100_microvolt_per_K": {"highest_power_factor_over_relaxation_time_1e10_W_per_m_K2_s": {"300 K": 1.2, "600 K": 3.3, "900 K": 18}, "doping_at_that_power_factor_per_cm3": {"300 K": 3e+18, "600 K": 1e+19, "900 K": 2e+20}, "seebeck_coefficient_at_that_power_factor_microvolt_per_K": {"300 K": -132, "600 K": -122, "900 K": -101}}, "gap_of_these_bands_eV": 0.67}, "structure": {"cell": {"a": 13.625, "b": 6.096, "c": 6.067, "beta": 115.02}, "sites": [["Ag", "4c", 0.2481, 0, 0.2837], ["Cd", "2a", 0, 0.5347, 0], ["Ge", "2b", 0, 0.0522, 0.5], ["Te", "4c", 0.1307, 0.7986, 0.8459], ["Se", "4c", 0.114, 0.2608, 0.3693]], "relaxed_in": "r²SCAN+rVV10", "starting_structure": "a calculated one from the Open Quantum Materials Database"}, "ground_state": {"method": "r²SCAN+rVV10", "program": "dft", "energy_above_hull_meV_per_atom": 34, "magnetic_order": "none"}, "notes_on_the_results": {"notes": ["The bands are r²SCAN's, corrected by a fit to HSE06's own levels at 37 k-points. Near the edges the fit misses a point that is left out of it by about 5 meV, on average.", "The bands have a gap of 0.67 eV, against a gap of 0.25 eV in r²SCAN with spin–orbit coupling. HSE06 was made self-consistent on a thin k-mesh, which can widen a narrow gap by about 0.05 eV.", "Within 0.3 eV of their bottom, the conduction bands have minima at Γ (one valley).", "The undoped crystal's own electrons and holes change the coefficient by 10 μV/K or more up to 10¹⁸ per cm³ at 900 K, and the second set's often at heavier doping and lower temperature too. Those values hang on the gap, and on giving electrons and holes the same relaxation time.", "The undoped values hang on the gap, and the coefficient above all on the assumption that electrons and holes have the same relaxation time. At 600 K they hold only for a perfect crystal, since a real one's defects can outnumber so few carriers. At 300 K the gap is too wide for the sums to give them.", "A null Seebeck coefficient at one doping is where the Fermi level would lie over 0.5 eV beyond the gap, which wasn't calculated.", "The highest power factor is sought among the dopings of 10¹⁷ to 10²¹ per cm³ that give the coefficient the carriers' own sign, and leave the Fermi level within 0.5 eV of the gap. At 300, 600 and 900 K it is still rising at one of those limits. At 300, 600 and 900 K its coefficient is under 100 μV/K in size, so the carriers' own conduction of heat would leave a poor thermoelectric."]}, "run_times": {"this_property": ["r²SCAN single point, 2 runs (8 atoms): 8 s (48 k-points) and 28 s (180 k-points) on 4 vCPUs (Intel Xeon 6975P-C).", "r²SCAN single point with band energies, 2 runs (8 atoms, 96 k-points): 15 s (bands at 5 k-points) and 68 s (bands at 185 k-points) on 4 vCPUs (Intel Xeon 6975P-C).", "r²SCAN+SOC single point with band energies, 6 runs (8 atoms, 75 k-points): from 27 s (bands at 14 k-points) to 64 s (bands at 112 k-points) on 16 vCPUs (AMD EPYC), summing to 4.4 min.", "Gaussian-process model of a hybrid's correction to the bands, 3 runs: 1 to 2 s each on 4 vCPUs (AMD EPYC), summing to 5 s.", "HSE06+SOC single point with band energies, 2 runs (8 atoms, 16 k-points, light settings): 4.4 min (bands at 12 k-points) and 5.3 min (bands at 18 k-points) on 16 vCPUs (AMD EPYC).", "BoltzTraP2, band interpolation and Boltzmann transport (8 atoms, 8 bands, 259 irreducible k-points): 17 s on 4 vCPUs (AMD EPYC).", "BoltzTraP2, band interpolation and search for valleys (8 atoms, 8 bands, 259 irreducible k-points): 16 s on 4 vCPUs (AMD EPYC).", "Together these used 3.9 vCPU-hours."]}}